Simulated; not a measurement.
{"formula": "CuAlTe2", "space_group": "I-42d", "property": "point defect", "of": {"defect": "Eu on Cu's site"}, "method": {"name": "HSE06 supercell at one k-point, with the atoms held where r²SCAN+rVV10 left them after a search in PBEsol, and corrected for its size", "program": "VASP 6.6.1, with our DFT code for the band gap and the permittivities, and pydefect 0.10.1 for the correction", "known_error": "Levels of a 4f shell weren't checked against measurement, but in r²SCAN Eu's lay 1.1 and 2.9 eV nearer the valence band, in two crystals, than an empirical model of spectra puts them."}, "notes": ["Charges from +2 to 0 were calculated, in a supercell of 48 atoms whose images lie 11.2 Å apart. There, at one mean-value k-point, away from Γ, VASP relaxed eight defect structures with PBEsol, and then, with r²SCAN+rVV10, the best at each charge that the defect held. A relaxation stops, often at its first step in the second functional, once it is predicted to gain under 4 meV more in the first or 8 meV in the second, and that gain is counted. One that runs out of steps may have up to 50 meV left. The size correction (after Kumagai and Oba) uses a static permittivity of 9.9 to 10.3 by axis.", "Each charge's spin was set by Hund's rule.", "The remaining notes are on the crystal's structure and ground state.", "r²SCAN+rVV10 puts Cu's and Ag's filled d levels too high, so such a compound's gap is typically 0.6 to 1.1 eV too narrow, and can close.", "With spin–orbit coupling a gap in r²SCAN+rVV10 is usually too narrow, so it needn't be nearer the real one than the gap without."], "caution": "Some of these results are doubtful; see the notes after them.", "values": {"stable_charges": null, "transition_levels": null}, "structure": {"cell": {"a": 6.014, "c": 11.955}, "sites": [["Cu", "4a", 0, 0, 0], ["Al", "4b", 0, 0, 0.5], ["Te", "8d", 0.2408, 0.25, 0.125]], "relaxed_in": "r²SCAN+rVV10", "starting_structure": "a calculated one from the Materials Project"}, "ground_state": {"method": "r²SCAN+rVV10", "program": "our DFT code", "energy_above_hull_meV_per_atom": 0, "magnetic_order": "none"}, "notes_on_the_results": {"notes": ["VASP then ran HSE06 on three of the defect's structures and on the perfect cell, with the atoms held. Those are the states that were stable in r²SCAN or might become so, and the hybrid hasn't tested any other charge. The valence-band top is the perfect cell's highest level, moved by r²SCAN's step from its k-point to the true top, and the gap of 2.3 eV is HSE06's by our DFT code. These values leave out spin–orbit coupling, which narrows the ground state's gap by 0.16 eV.", "Its levels in HSE06 aren't settled, since not every run finished soundly.", "Counting from the valence-band top, the study from r²SCAN+rVV10's energies, in the same gap, has (+1/0) at 1.80 eV.", "These further numbers aren't settled. By HSE06's own states, at +1 and 0, (+1/0) lies 0.41 eV below the conduction-band bottom."]}, "run_times": {"this_property": ["Our DFT code, r²SCAN single point, 2 runs (8 atoms): 8 s (75 k-points) and 12 s (200 k-points) on 4 vCPUs (AMD EPYC).", "Our DFT code, r²SCAN single point with band energies, 3 runs (8 atoms): from 6 s (5×5×5 k-mesh, bands at 4 k-points) to 10 s (75 k-points, bands at 49 k-points) on 4 vCPUs (AMD EPYC), summing to 23 s.", "Our DFT code, HSE06 single point with band energies (8 atoms, 75 k-points, bands at 4 k-points): 73 s on 16 vCPUs (AMD EPYC).", "Our DFT code, r²SCAN DFPT Γ-point phonons, permittivity and Born charges with their ground state (8 atoms, 75 k-points, 7×7×7 k-mesh for the density and further k-points of its own for the field's response): 46 s on 16 vCPUs (AMD EPYC).", "pydefect, finite-size charge corrections, 8 runs: 2 to 3 s each on 4 vCPUs, summing to 17 s.", "Its runs, timed or not, include those on the perfect crystal, and the semilocal search for the defect's structures."]}}